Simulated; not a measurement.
{"defect": "a dangling bond on Si, backed by three C", "passivant": "F", "place": "0.8 Å into the 4H-SiC from interface 1, the Si face, (0001), of 4H-SiC under SiO₂", "stack": "SiO₂ on the polar faces of 4H-SiC", "series": ["one dangling bond's passivants (at H183, a dangling bond on Si, backed by three C) in a stack of SiO₂ on the polar faces of 4H-SiC, by the passivant", "F on the dangling bonds in a stack of SiO₂ on the polar faces of 4H-SiC"], "model": "The clean cell has 282 atoms and is 11.1 × 11.1 Å in the plane. It repeats 15 Å of 4H-SiC and 11 Å of amorphous SiO₂, with no vacuum. In the plane the 4H-SiC has r²SCAN's lattice constant (a = 3.078 Å). The film is one small, fully bonded network of about 2.2 g/cm³, which stands in for the glass. Interface 1 has 11 Si–O bonds to the film, with one C adatom on three Si. Interface 2 has eight C–Si and three C–O bonds to the film. The cell is one of 48 networks that were annealed by switching bonds under a model of springs, with eight H atoms on chosen sorts of site. The learned potential PET-MAD relaxed the lowest, and r²SCAN chose among eight for a low energy, a clean gap, a small field in the channel and a usual density. The cell was aged until 47 anneals and pushes with PET-MAD proposed nothing that r²SCAN put 0.01 eV lower. r²SCAN then relaxed its atoms and its period. A real interface has many local structures, and this is only one.", "method": "Plane-wave PAW DFT in our DFT code, with waves that fade out about a cutoff of 510 eV and end at 561, the one k-point (¼, ¼, ¼) and 0.01 eV of Gaussian smearing. The meta-GGA r²SCAN and the screened hybrid HSE06 each relaxed all the atoms, at a fixed lattice. The learned potential PET-MAD, which knows no charge, relaxed 12 starts of the bare defect and 40 with the passivant, and proposed their forms. Rough neutral single points, and then the relaxed states' orbitals, suggested which charges could be stable with the Fermi level between about -1.6 and 4.7 eV on HSE06's scale below. No charge past ±4 was tried, nor past ±2 in a cell that differs from the clean one only by an O atom or an added H. r²SCAN relaxed the likeliest forms, and any that were built by rule, with the charge +1, 0 or −1 when bare and +2, +1 or 0 with the passivant. In each charge that the passivated one held, it also relaxed any new form among the lowest two that another learned potential found from those forms and 32 or more distortions. For the passivated defect that search had two rounds, whose starts and forms are counted together, repeats included. The second had more and other distortions, and handed up to twice as many forms to r²SCAN. HSE06 relaxed the lowest of them, and further starts. Each charge's lowest state was then solved again with a free spin and a search for lower electronic states. A charge counts only if it stays at the defect, and its periodic images are removed by this study's own solution of Komsa and Pasquarello's model for layered dielectrics. The single points are only of the charges that HSE06 holds. So small a cell can't show a shallow level. A layer's band edges are calculated apart, in the same functional on a k-mesh, and lined up by the potential at its inner atoms. They are the bulk material's, and lack a thin layer's confinement, though a monolayer's are those of the lone sheet. A crystal's have r²SCAN's shift from spin–orbit coupling, which nothing else has, and a glass's lie in the tails of its bands. No energy has vibrations or temperature.", "known_errors": "Against 10 measured activation energies of H₂'s reaction with dangling bonds and of the H's loss, with zero-point terms, HSE06 was 0.35 eV off on average (16% of their size). That missed our marks, but beat predicting no change between like cases. The others' mean misses were: HISS 0.36 eV (17%), r²SCAN 0.39 eV (18%). At the Si and Ge of a channel, its barriers counted from H₂ in the gas were on average 0.33 eV too low (21%), and its energies to free an H atom 0.48 eV too high (18%). Some of the measured barriers count from H₂ dissolved in the oxide, which could move that first error by 0.1 eV (6%) either way. Those are all in Si, SiGe, SiC or SiO₂, and no other material's, passivant's or step's energy was checked. r²SCAN's anharmonic X–H stretches were on average 2.6% from 12 measured ones, some of them on free surfaces. That failed our check, as it did no better between like cases than predicting no change. Against 10 measured levels of dangling bonds at Si and SiC under SiO₂, HSE06 was 0.58 eV off on average (28% of the gap). That failed our check, as it did no better between like cases than predicting no change. On Si its +1/0 levels were on average 0.31 eV too low (28%), and its 0/−1 levels 0.13 eV too high (12%). On SiC those of a C adatom over a second-layer C, which may not be the measured centre, were 2.01 eV too high (62%). On the hollow site, which was tried afterwards, its +1/0 level was 0.43 eV too low (13%), and its 0/−1 level 0.92 eV too high (28%). Against 46 measured levels of main-group defects in bulk crystals, placed in the middle of such stacks' channels, HSE06 gave a value for 43, and was 0.13 eV off on average (7% of the gap). That missed our marks, but beat predicting no change between like cases. Against 24 measured levels of transition metals placed likewise, HSE06 was 0.18 eV off on average (13% of the gap). That passed our check. Against 9 measured levels in insulators, which are less surely assigned, HSE06 gave a value for 7, and was 0.54 eV off on average (8% of the insulator's calculated gap), mostly too low. That missed our marks, but beat predicting no change between like cases. Against 36 measured valence offsets at insulators, HSE06 was 0.73 eV off on average (36% of their size), mostly too low. That missed our marks, but beat predicting no change between like cases. HSE06's isotropic hyperfine couplings were a median of 22% from 9 measured ones. That missed our marks, but beat predicting no change between like cases. This stack's HSE06 barrier for holes from 4H-SiC into amorphous SiO₂, at its (0001) face, is 0.64 eV (23%) under the median of 4 laboratories' measurements, which span 1.1 eV. This stack's HSE06 barrier for electrons from the valence edge of 4H-SiC into amorphous SiO₂, at its (0001) face, is 0.72 eV (12%) under one laboratory's measurement. A 4×4 k-mesh moved r²SCAN's formation energies of seven defects by up to 0.03 eV (about 1%) in a stack on Si that is 12 Å wide, and a Si vacancy's by 0.18 eV (about 5%) in one of 11 Å. The search for forms had one round unless the method says two, and it can miss a lower one, above all in a glass. After one round, a harder search put some charge over 0.1 eV lower in r²SCAN in 18 of 70 random defects, by 0.55 eV on average (19% of those formation energies) and up to 1.3. After two, a third round did so in 8 of 50 others, by 0.47 eV on average (23% of those formation energies) and up to 1.0. A state with fewer than two unpaired electrons had our DFT code's light search for lower electronic states, and its standard one lowered none of 180 such states. In 139 defects, VASP's r²SCAN levels on the same structures differed by 0.02 eV on average (0.8% of the first layer's HSE06 gap). In 73 cases drawn at random, a wider search from another seed found a passivated form over 0.1 eV lower in r²SCAN for 21, by up to 3.44 eV (74% of its binding energy). In 69 cases, VASP's r²SCAN binding energy on the same structures differed by 0.03 eV on average (0.5%).", "notes": ["The stack was built round an H atom at this site, so a larger passivant may have less room than one that was there as the insulator grew.", "In each charge the search preferred forms in which the passivant stays as a cap on that atom. One with other bonds can be lower.", "The lone interstitial: In HSE06's charge +1 it brings the new bonds Si87–F283 and C102–F283. In HSE06's charge −1 it brings the new bonds Si113–F283, Si116–F283 and Si117–F283.", "With the passivant: Other charges were tried only in r²SCAN, which gave none that HSE06 took up. This cell can't show a shallow level.", "The interstitial F that some binding energies count from isn't at the named place in every charge. In HSE06 its charge −1 lies 5.1 Å into the 4H-SiC."], "conventions": "Edges, levels and orbitals count from each functional's own valence edge of 4H-SiC, where that layer comes nearest to the bare defect, though a lone interstitial inside that layer counts from the edge at its own place. A built-in field makes that edge vary with depth, which moves any energy that changes the charge. A binding energy is what it takes to remove the passivant, and a reaction energy is negative where passivation gives energy off. An energy at an edge or at mid-gap has the Fermi level there in 4H-SiC, and each defect in its lowest held charge. Atoms keep their numbers in the clean stack, added ones follow those, and z runs across the layers. Each near atom is at its periodic image nearest the defect, so a bond may cross the cell's edge. An IAO charge is an atom's charge in our DFT code's intrinsic atomic orbitals.", "band_edges_eV": {"HSE06": {"4H-SiC": {"valence": 0.0, "conduction": 3.13}, "amorphous SiO₂": {"valence": -2.17, "conduction": 5.3}}, "HISS": {"4H-SiC": {"valence": 0.0, "conduction": 3.67}, "amorphous SiO₂": {"valence": -2.55, "conduction": 5.99}}, "TASK": {"4H-SiC": {"valence": 0.0, "conduction": 2.96}, "amorphous SiO₂": {"valence": -2.02, "conduction": 6.48}}, "r²SCAN": {"4H-SiC": {"valence": 0.0, "conduction": 2.6}, "amorphous SiO₂": {"valence": -1.76, "conduction": 4.6}}, "G₀W₀ from HSE06, in the bulk crystal, on HSE06's scale, with no like correction to the defect's levels": {"known_error": "G₀W₀'s edges aren't shown to be better than the hybrids'. It has no vertex terms or vibrations, its gap of Si is 1.41 eV, or 26% over the 1.12 measured at room temperature, and a start from r²SCAN made seven crystals' gaps 6 to 15% narrower.", "4H-SiC": {"valence": -0.68, "conduction": 3.01}}}, "binding_energy_eV": {"against a free F atom": {"with both in charge 0": {"HSE06": 5.86, "HISS": 6.02, "r²SCAN": 6.07}, "at the valence edge": {"HSE06": 4.14, "HISS": 4.03, "r²SCAN": 4.8}, "at mid-gap": {"HSE06": 5.71, "HISS": 5.86, "r²SCAN": 6.07}, "at the conduction edge": {"HSE06": 5.78, "HISS": 5.89, "r²SCAN": 6.07}}, "against interstitial F, as found at one place 7.3 Å into the 4H-SiC": {"at the valence edge, where HSE06 gives that the charge +1": {"HSE06": 3.91, "r²SCAN": 4.76}, "at mid-gap, where HSE06 gives that the charge −1": {"HSE06": 6.11, "r²SCAN": 6.09}, "at the conduction edge, where HSE06 gives that the charge −1": {"HSE06": 4.61, "r²SCAN": 4.79}}}, "reaction_energy_at_mid-gap_eV": {"exchanging atoms with F₂ molecules": {"HSE06": -4.93, "HISS": -5.22, "r²SCAN": -5.21}, "from HF, giving off 1/2 H₂": {"HSE06": -2.03, "HISS": -2.18, "r²SCAN": -2.39}}, "effect on the gap of 4H-SiC": {"bare, it has a deep level in the gap; with the passivant, it is neutral across the gap": ["HSE06", "HISS", "r²SCAN"]}, "lowest_held_charges_as_the_Fermi_level_rises_through_that_gap": {"bare": {"HSE06": ["+1", "0", "−1"], "HISS": ["+1", "0", "−1"], "TASK": ["+1", "0"], "r²SCAN": ["+1", "0"]}, "passivated": {"HSE06": ["0"], "HISS": ["0"], "r²SCAN": ["0"]}}, "charge_transition_levels_eV": {"bare": {"+1/0": {"HSE06": 1.72, "HISS": 1.99, "TASK": 1.47, "r²SCAN": 1.26}, "0/−1": {"HSE06": 3.05, "HISS": 3.54, "TASK": 2.97, "r²SCAN": 2.67}}, "passivated": "No deep level was found."}, "agreement_of_the_functionals": {"spread_of_the_binding_energy_at_mid-gap": "0.36 eV, or 6% of HSE06's binding energy", "all_give_the_reaction_with_the_elements_one_sign": true, "all_give_one_effect_on_the_gap": true}, "bare_at_mid-gap_in_HSE06": [{"charge": "+1", "net_spin_moment_mu_B": 0, "atoms": [{"atom": "Si171", "bonds_angstrom": {"C156": 1.813, "C155": 1.817, "C153": 1.822}, "bond_angles_degrees": [116.4, 117.7, 119.1], "iao_charge": 1.18, "iao_charge_in_the_clean_stack": 0.9}], "largest_move_of_a_host_atom_angstrom": {"within 5 Å": 0.38, "beyond": 0.14}, "localised_orbitals": [{"eV": 2.19, "spin": "both", "filling": 0.0, "share_on_the_near_atoms": 0.81, "largest_shares": {"Si171": 0.39}}], "included_correction_for_periodic_images_eV": 0.1}], "passivated_in_HSE06": [{"charge": "0", "net_spin_moment_mu_B": 0, "atoms": [{"atom": "F283", "bonds_angstrom": {"Si171": 1.59}, "iao_charge": -0.52}, {"atom": "Si171", "bonds_angstrom": {"F283": 1.59, "C156": 1.863, "C153": 1.865, "C155": 1.886}, "bond_angles_degrees": [98.8, 105.4, 109.2, 113.3, 114.3, 115.3], "iao_charge": 1.34, "iao_charge_in_the_clean_stack": 0.9}], "new_bonds_angstrom": {"Si171–F283": 1.59}, "largest_move_of_a_host_atom_angstrom": {"within 5 Å": 0.19, "beyond": 0.07}, "included_correction_for_periodic_images_eV": 0.0, "near_atoms_angstrom": {"Si171": [0.15, -0.06, -0.78], "F283": [-0.15, 0.06, 0.78], "C153": [-1.54, -0.61, -1.35], "C156": [0.62, 1.65, -1.33], "C155": [1.52, -1.27, -1.25], "O241": [2.08, 1.77, 1.03], "O226": [0.76, -2.64, 1.05], "O264": [1.33, -0.43, 2.59], "Si179": [-2.76, 0.68, -0.78], "O277": [-2.84, 0.8, 0.84], "Si172": [-0.64, 2.91, -0.74], "Si174": [2.31, 2.07, -0.58], "Si168": [0.99, -2.94, -0.57], "O225": [-0.58, 3.08, 0.9], "Si220": [1.85, 1.09, 2.51], "Si211": [1.19, -2.03, 2.5], "Si138": [-1.52, -0.58, -3.24], "Si141": [0.65, 1.66, -3.21], "Si140": [1.51, -1.29, -3.17]}}], "charges_tried_and_not_held_with_the_passivant": {"r²SCAN": {"+2": "a hole lay in the stack's own filled states, wholly or in part", "+1": "a hole lay in the stack's own filled states, wholly or in part"}}, "run_times": ["r²SCAN relaxation in our DFT code, 22 runs (281 to 283 atoms): 44 to 393 s each on 16 vCPUs (AMD EPYC, AMD EPYC 9755, Intel Xeon, Intel Xeon 6975P-C).", "search of the defect's forms with the learned potential PET-MAD, 5 runs (281 to 283 atoms): 230 to 452 s each on 16 vCPUs (AMD EPYC, Intel Xeon).", "r²SCAN single point with a search for lower states in our DFT code, 7 runs (281 to 283 atoms): 100 to 281 s each on 16 vCPUs (AMD EPYC, AMD EPYC 9755, Intel Xeon, Intel Xeon 6975P-C).", "r²SCAN rough single points on the proposed forms in our DFT code, 9 runs (281 to 283 atoms): 27 to 239 s each on 16 vCPUs (AMD EPYC, Intel Xeon, Intel Xeon 6975P-C).", "r²SCAN single point with a search for lower states in our DFT code (281 atoms): 14 s on one H200.", "HSE06 relaxation in our DFT code, 7 runs (281 to 283 atoms): 184 to 1,513 s each on 16 vCPUs (AMD EPYC, AMD EPYC 9755, Intel Xeon 6975P-C, Intel Xeon Platinum 8488C).", "HSE06 single point with a search for lower states in our DFT code, 4 runs (281 to 282 atoms): 29 to 42 s each on one H200.", "HSE06 relaxation in our DFT code (281 atoms): 15 s on one H100.", "HISS single point with a search for lower states in our DFT code, 2 runs (281 atoms): 53 to 61 s each on one H100.", "HISS single point with a search for lower states in our DFT code, 2 runs (281 to 282 atoms): 53 to 57 s each on one H200.", "TASK single point with a search for lower states in our DFT code, 3 runs (281 to 282 atoms): 84 to 191 s each on 16 vCPUs (AMD EPYC).", "TASK single point with a search for lower states in our DFT code (281 atoms): 15 s on one H200.", "relaxations with a learned potential, and not DFT, 8 runs (282 to 283 atoms): 6 to 15 s each on one shared H100.", "HSE06 single point with a search for lower states in our DFT code, 4 runs (282 to 283 atoms): 479 to 1,158 s each on 32 vCPUs (AMD EPYC, AMD EPYC 9755, Intel Xeon).", "HISS single point with a search for lower states in our DFT code (282 atoms): 1,075 s on 32 vCPUs (Intel Xeon)."]}